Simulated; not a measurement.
{"formula": "CdZnO2", "space_group": "P-4m2", "property": "Pockels effect", "method": {"name": "r²SCAN perturbation theory for χ⁽²⁾, the Raman tensors, the Born charges and the vibrations at Γ, in a clamped cell at 0 K and at low optical frequency", "program": "The DFT code, with our own scripts for combining those by Veithen, Gonze and Ghosez's formula", "known_error": "The error of these figures isn't known, since our tests against measurement counted no such run."}, "notes": ["r²SCAN can make the gap of an oxide of Zn far too narrow and the electrons' response too large, as in our tests it made ZnO's d₃₃ three times what Zu et al. (arXiv:2304.14532) measured.", "The remaining notes are on the crystal's structure and ground state.", "The gap of an oxide of Zn, Cd, In or tetravalent Sn in r²SCAN is often half the real one."], "caution": "Some of these results are doubtful; see the notes after them.", "values": {"largest_r_pm_per_V": null, "largest_n3r_pm_per_V": null, "largest_n3r_over_the_permittivity_along_the_field_pm_per_V": null}, "structure": {"cell": {"a": 3.363, "c": 4.9}, "sites": [["Cd", "1a", 0, 0, 0], ["Zn", "1c", 0.5, 0.5, 0.5], ["O", "2g", 0, 0.5, 0.2851]], "relaxed_in": "r²SCAN", "starting_structure": "a calculated one from the Alexandria database"}, "ground_state": {"method": "r²SCAN", "program": "dft", "energy_above_hull_meV_per_atom": 74, "magnetic_order": "none"}, "notes_on_the_results": {"notes": ["This run failed a check, so its figures are only in these notes, as calculated, and aren't given as values. In r²SCAN the least direct gap is only 0.37 eV, under our limit of 0.7 eV, below which a response of third order depends strongly on the gap, and may not be converged.", "The electrons' response keeps r²SCAN's own gap, which is about 0.4 eV on its k-mesh, though a mesh can miss the band edges. The cell is clamped, as above its acoustic resonances, so the part that a piezoelectric strain adds is left out.", "r in pm/V, with its electrons' and its ions' parts in brackets, and x, y and z along a, b and c: r₅₁ = −8.76 (−11.9, +3.17), r₁₃ = −8.70 (−11.3, +2.63), and symmetry gives the rest.", "The largest coefficient for any polarisation of the light and direction of the field is 10.1 pm/V, for light polarised at θ = 55° from z and φ = 0° from x, and a field at θ = 55° from z and φ = 0° from x. The clamped permittivity along that field is 11.7.", "Of that coefficient, taken as positive, the electrons give +13.5 pm/V and the ions −3.45. The ions' largest parts come from the vibrations at 352 cm⁻¹ (−1.95 pm/V, with its kinetic energy 85% on O) and 375 cm⁻¹ (−0.98 pm/V, with 84% on O).", "The electrons' refractive index n at low frequency is 2.539 for light polarised across c and 2.473 along it. A field E changes the refractive index n by −n³rE/2.", "The product n³r reaches 161 pm/V, for about the same light and field as r.", "The ratio of n³r to the clamped permittivity along the field reaches 13.9 pm/V, for light polarised at θ = 61° from z and φ = 0° from x, and a field at θ = 42° from z and φ = 0° from x. There n is 2.523, the clamped permittivity is 11.4, and r is 9.92 pm/V, of which the electrons give +13.2 pm/V and the ions −3.30. The ions' largest parts come from the vibrations at 375 cm⁻¹ (−1.46 pm/V, with its kinetic energy 84% on O) and 352 cm⁻¹ (−1.44 pm/V, with 85% on O).", "The remaining notes are on the crystal's structure and ground state.", "Another structure of this formula, one from Alexandria in space group Pna2_1, lies 33 meV per atom below the crystal."]}, "run_times": {"this_property": ["r²SCAN DFPT Raman tensors and χ⁽²⁾ with their ground state (4 atoms, 245 k-points, 5,600-point k-mesh for the density and further k-points of its own for the field's response): 3.4 min on 16 vCPUs (Intel Xeon).", "r²SCAN DFPT Γ-point phonons, permittivity and Born charges with their ground state (4 atoms, 640 k-points, further k-points of its own for the field's response): 33 s on 16 vCPUs (AMD EPYC).", "Together these used 62 vCPU-minutes."]}}